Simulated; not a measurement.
{"formula": "La3RhZn", "space_group": "C2/m", "property": "optical response and colour of a metal", "method": {"name": "r²SCAN", "program": "dft", "known_error": "In our tests on 21 metals, its reflectance near 633 nm missed the measured one by 4 percentage points in the median, but by 19 to 28 in copper, TiN and AuAl₂, and in an earlier test by 38 in VN."}, "notes": ["The spectrum is that of independent particles, without local fields or spin–orbit coupling. The free electrons' damping isn't calculated, but taken as 0.1 eV. The transitions between bands are smeared by 0.1 eV, and their lifetimes, which would smooth peaks and dips, are left out.", "A reflectance is a flat surface's at normal incidence, and the colour is that of its mirror reflection in daylight. They and ε are means over polarisations. The film is free-standing and has that mean ε, and the sunlight is AM1.5G. The sphere is far smaller than the wavelength, and a value for a range is a mean over photon energy.", "r²SCAN misplaces the f levels of La, so the transitions from or to them are unreliable.", "The lowest plasmon is taken as the first energy at which ε₁ rises through zero with an ε₂ under 2, or under 5 if that zero is sharp. The strongest peak of energy loss can lie far higher. Over 8 eV ε₁ often grazes zero, so the plasmon can be many eV wide, and another zero could have counted. Its energy hasn't been tested against measurement."], "values": {"unscreened_plasma_energy_of_free_electrons_eV": 2.31, "least_unscreened_plasma_energy_over_polarisations_eV": 2.03, "polarisation_of_plasmon_and_onset": "in the direction in which the crystal conducts best", "lowest_plasmon_eV": 11.23, "interband_onset_eV": null, "reflectance_percent": {"450 nm": 52, "550 nm": 59, "633 nm": 60, "650 nm": 61}, "permittivity_at_633_nm": {"ε1": -5.8, "ε2": 20}, "interband_ε2": {"0.5 eV": 75, "0.75 eV": 56, "1 eV": 45, "1.25 eV": 39, "1.5 eV": 29, "2 eV": 20, "3 eV": 11, "5 eV": 6.8}, "plasmonic_quality_−ε1/ε2_at_633_nm": 0.29, "colour_CIELAB": {"L*": 81, "a*": -1, "b*": 6, "C*": 6}, "sunlight_absorbed_by_an_opaque_piece_percent": 39, "daylight_through_a_10_nm_film_percent": 25, "width_of_hyperbolic_range_eV": 0.0, "absorption_of_a_small_sphere_in_water_um2_per_um3": {"400 to 700 nm": 18, "700 to 1350 nm": 4.5}, "mean_interband_ε2_from_800_to_2500_nm": 47}, "structure": {"cell": {"a": 11.803, "b": 5.505, "c": 9.381, "beta": 112.64}, "sites": [["La", "4i", 0.1213, 0, 0.4152], ["La", "4i", 0.341, 0, 0.8512], ["La", "4i", 0.3768, 0, 0.2219], ["Rh", "4i", 0.392, 0, 0.5528], ["Zn", "4i", 0.0878, 0, 0.9546]], "relaxed_in": "r²SCAN", "starting_structure": "a calculated one from the Alexandria database"}, "ground_state": {"method": "r²SCAN", "program": "dft", "energy_above_hull_meV_per_atom": 49, "magnetic_order": "none"}, "notes_on_the_results": {"notes": ["The free electrons' plasma energy is 2.31 eV (2.7 at 51° from c, 2.1 along b and 2.0 at 28° from a). The plasmon is given for light polarised in the direction in which the crystal conducts best. With the transitions between bands, the lowest plasmon lies at 11.23 eV, where that polarisation's ε₁ rises through zero and ε₂, with the free electrons' part, is 0.53.", "For light polarised in the direction in which the crystal conducts best, the ε₂ of the transitions between bands is already over 1 at 0.3 eV, the lowest energy that is looked at, so no onset is given. A clear window, in which it stays under 1 just above the plasmon, is looked for only where the plasmon lies under 5 eV.", "At 633 nm, depending on the polarisation, the reflectance runs from 56 to 65%, a contrast of 9 points.", "The absorption of a small sphere of it in water has no strong, clear peak between 0.5 and 5 eV, but rises to 79 μm² per μm³ by 5 eV. The sphere's plasmon needs ε₁ near −3.5 and a small ε₂.", "From 0.3 eV, the lowest energy that is looked at, to 1.25 eV, ε₁ is negative for one polarisation and positive for another. But to count as hyperbolic it has to be larger in size than ε₂ in both, and no such range is 0.05 eV wide. Within that stretch it comes nearest at 0.37 eV, where ε is −51 + 114i at 43° from c and 21 + 102i along b."]}, "run_times": {"this_property": ["r²SCAN single point with independent-particle optics (10 atoms, 240 k-points, 222 bands, k·p interpolation between the k-points): 1.8 min on 16 vCPUs (Intel Xeon)."]}}